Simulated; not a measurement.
{"formula": "C12H11CdCl2N5O3", "space_group": "P-1", "property": "pair of antisites", "of": {"defect": "N and O on each other's sites", "charge": 0}, "method": {"name": "r²SCAN+rVV10 supercell, relaxed in a fixed cell", "program": "dft", "known_error": "It wasn't checked against measurement; in our tests larger cells changed it by up to 0.52 eV, and may change it by more where the two atoms aren't neighbours or leave their sites."}, "notes": ["Only the neutral defect was calculated, though in a crystal with a gap a charged one may cost less.", "An element's sites are numbered in the order in which the structure lists them.", "The remaining notes are on the crystal's structure and ground state.", "The gap in r²SCAN+rVV10 is typically 20 to 30% too narrow, by our tests."], "values": {"energy_to_exchange_two_nearby_atoms_eV": null}, "structure": {"cell": {"a": 7.153, "b": 9.149, "c": 11.325, "alpha": 82.58, "beta": 90.02, "gamma": 88.43}, "sites": [["Cd", "2i", 0.2498, 0.4171, 0.4957], ["C", "2i", 0.0755, -0.0003, 0.7284], ["C", "2i", 0.1076, 0.144, 0.6801], ["C", "2i", 0.1283, 0.8873, 0.6631], ["C", "2i", 0.2132, 0.9217, 0.5531], ["C", "2i", 0.2231, 0.5755, 0.076], ["C", "2i", 0.2272, 0.4652, 0.0018], ["C", "2i", 0.2421, 0.0693, 0.511], ["C", "2i", 0.3167, 0.5173, 0.8956], ["C", "2i", 0.3318, 0.8314, 0.0662], ["C", "2i", 0.3369, 0.1101, 0.3976], ["C", "2i", 0.367, 0.6598, 0.9068], ["C", "2i", 0.4713, 0.7624, 0.8233], ["O", "2i", 0.0862, 0.2894, 0.1288], ["O", "2i", 0.1642, 0.2381, 0.9527], ["O", "2i", 0.5039, 0.8901, 0.8353], ["N", "2i", 0.1548, 0.3224, 0.0296], ["N", "2i", 0.1873, 0.1776, 0.5743], ["N", "2i", 0.3072, 0.6928, 0.0175], ["N", "2i", 0.3727, 0.2472, 0.3692], ["N", "2i", 0.4676, 0.3042, 0.2734], ["H", "2i", 0.0103, 0.9755, 0.8147], ["H", "2i", 0.0692, 0.2366, 0.7268], ["H", "2i", 0.1026, 0.7737, 0.6969], ["H", "2i", 0.1651, 0.5759, 0.164], ["H", "2i", 0.2569, 0.836, 0.5002], ["H", "2i", 0.2589, 0.9215, 0.0109], ["H", "2i", 0.2756, 0.8182, 0.156], ["H", "2i", 0.3383, 0.4559, 0.8215], ["H", "2i", 0.3775, 0.0249, 0.3436], ["H", "2i", 0.4796, 0.8558, 0.0693], ["H", "2i", 0.4841, 0.4142, 0.2739], ["Cl", "2i", 0.0463, 0.5256, 0.648], ["Cl", "2i", 0.433, 0.6217, 0.3687]], "relaxed_in": "r²SCAN+rVV10", "starting_structure": "a measured one from the Crystallography Open Database"}, "ground_state": {"method": "r²SCAN+rVV10", "program": "dft", "energy_above_hull_meV_per_atom": 327, "magnetic_order": "none"}, "notes_on_the_results": {"notes": ["Its energy isn't settled. Of the 59 atoms over 5.0 Å away, it moves 2 by more than the 0.5 Å that is allowed. The largest such move is H's 0.64 Å, so the supercell may be too small for it, or the crystal unstable. In a supercell of 136 atoms that repeats every 11.5 Å, the calculation gave 1.48 eV for the exchange of N3–O1 (3.25 Å). A lone swap's energy in this crystal may be very different, so nothing here counts as a value. A learned potential (PET-OMat) finds the crystal itself ready to distort, which may be its own error, so DFT started from the undistorted crystal. Other minima weren't looked for, and one may be lower.", "The remaining notes are on the crystal's structure and ground state.", "Its volume ends 6% smaller than in the measured structure from which it began. The calculation leaves out thermal and zero-point expansion."]}, "run_times": {"this_property": ["The learned potential PET-OMat, relaxations of a supercell with an antisite pair (136 atoms, 17 defect positions): 5.9 min on 16 vCPUs (Intel Xeon).", "r²SCAN+rVV10 relaxation in a fixed cell, 26 runs (136 atoms, 8 k-points): from 48 s (9 steps) to 5.8 min (spin-polarised, 12 steps) on 16 vCPUs, summing to 64 min.", "r²SCAN+rVV10 single point, 40 runs: from 16 s (68 atoms, 16 k-points) to 3.0 min (136 atoms, 8 k-points, spin-polarised) on 16 vCPUs, summing to 44 min.", "Together these used 30 vCPU-hours.", "Its runs, timed or not, include those on the perfect crystal."]}}